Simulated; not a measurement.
{"material": "Ag₃In on AlGaN₂(0001)", "family": "contacts to nitride semiconductors", "design": {"semiconductor": "AlGaN2", "face": "(0001)", "contact": "Ag3In"}, "name": "Ag₃In on AlGaN₂(0001)", "semiconductor": "AlGaN2", "semiconductor_face": "(0001)", "contact": "Ag3In", "contact_structure": "relaxed from COD 1510013", "contact_space_group": "Pm-3m", "spin": "none, so any magnetic order is left out", "terminating_element": null, "segregated_element": null, "method": "Periodic cells of alternating semiconductor and contact, each with two interfaces and its own orientation of the contact, which takes the strain. The learned potential PET-MAD chose each cell's endings and arrangement. Our DFT code then relaxed all but the semiconductor's middle in r²SCAN (PAW, 480 eV). A barrier joins r²SCAN's Fermi level to the bulk's HSE06 band edges through the electrostatic potential in that middle, with spin–orbit coupling in the valence edge. It is the named face's, and the interface energy is the mean of that face's and the opposite one's. The interface energy is against the bulk semiconductor and the strained contact, whose strain energy is the learned potential's, at the chemical potentials given, which are in the middle of any range that is left free, and against the pure element for any added atoms. That with no reservoir has each cell at the potentials that favour it least, of those that the two crystals allow with the difference between the two mixed elements held as given. A relaxation has settled once its forces are under 0.12 eV/Å and the next step promises under 0.03 eV, or once they are under 0.35 eV/Å and two steps have gained under 0.03 eV.", "check_against_measurements": {"summary": "This method failed its comparison with measurements on such contacts. Against published electron barriers of 13 contacts on GaN and AlN, it was 1.16 eV off (root mean square), though studies of n-type and p-type layers differ by more than that among themselves. Within one study, the difference between two contacts was 1.00 eV off, which is worse than the 0.42 eV of predicting none. AlGaN₂, BN, most compounds and interface energies are unchecked. That comparison came before the search was made to favour stoichiometric faces, and a rerun of most of its cases was still worse than predicting none. The calculated gaps of GaN and AlN are 3.15 and 5.61 eV, against a measured 3.43 (Liu et al., MRS Proceedings) and 6.02 (Physical Review B 82, 075208, 2010). So these values are this method's, and aren't known to be a real contact's.", "properties": {}}, "notes": ["across this face the ordered alloy is a stack of pure planes, and each face is tried with only three of its four endings, so which parent compound's layer the contact meets, and a surplus of up to a plane, needn't be a preference", "on this polar face the barrier is rough, as the potential's slope in the semiconductor's middle is followed in a straight line to the face", "every interface is clean and at 0 K; the search lets the outer 3 to 4 Å of each crystal mix, which for a reactive metal can take up most or all of the contact, as that may be only 11 Å thick", "the search is short and can miss the lowest arrangement, and the barriers have no image lowering or band bending", "the k-mesh is shifted to leave out the zone's centre, so states at a band's very edge aren't sampled; a negative barrier means that the Fermi level lies in the band, and its size is rough", "VASP supplied the band edges' small steps from the k-mesh to the true extrema, and the spin–orbit shift", "the two mixed elements' chemical potentials differ as the energies of formation of AlN and GaN do, or as nearly as the contact allows", "in choosing the cells, any more or less N than a stoichiometric face has was priced at whichever end of the semiconductor's range of chemical potentials favours it least", "AlGaN₂ is an ordered crystal, which stands for the alloy with equal parts", "the search could add or remove outer atoms, so the element that meets the contact needn't be the one that usually ends this face"], "electron_barrier_eV": 1.8, "hole_barrier_eV": 2.38, "hse06_band_gap_eV": 4.18, "interface_energy_J_per_m2": 1.12, "interface_energy_with_no_reservoir_J_per_m2": 1.21, "values_are": "means over the cells", "cells_without_a_result": 0, "barrier_standard_error_eV": 0.19, "barrier_standard_error_is": "from the 0.27 eV by which such a contact's cells usually scatter", "chemical_potentials_against_the_elements_eV": {"Al": -2.6, "Ga": -0.65, "N": -0.65, "Ag": -0.03, "In": -0.08}, "cells": [{"contact_face": "(111)", "contact_strains_percent": [6.3, 6.3], "area_angstrom2": 34.3, "formula": "Ag14Al16Ga20In10N36", "electron_barrier_eV": 1.83, "hole_barrier_eV": 2.35, "interface_energy_J_per_m2": 1.07, "rough_electron_barrier_at_the_opposite_face_eV": 2.21, "k_mesh": [6, 6, 1], "largest_force_eV_per_angstrom": 0.108, "relaxation_settled": true, "thickest_mixed_layer_angstrom": 0.0, "contact_atoms": 24, "contact_atoms_over_3.6_angstrom_from_the_semiconductors": 16, "structure_from_the_learned_potential": {"lattice_angstrom": [[6.291, 0.0, 0.0], [-3.145, 5.448, 0.0], [-1.557, 0.955, 37.449]], "species": ["In", "Ag", "Ag", "Ag", "Ag", "In", "In", "In", "N", "N", "N", "N", "Ga", "Ga", "Ga", "Ga", "N", "N", "N", "N", "Al", "Al", "Al", "Al", "N", "N", "N", "N", "Ga", "Ga", "Ga", "Ga", "N", "N", "N", "N", "Al", "Al", "Al", "Al", "N", "N", "N", "N", "Ga", "Ga", "Ga", "Ga", "N", "N", "N", "N", "Al", "Al", "Al", "Al", "N", "N", "N", "N", "Ga", "Ga", "Ga", "Ga", "N", "N", "N", "N", "Al", "Al", "Al", "Al", "N", "N", "N", "N", "Ga", "Ga", "Ga", "Ga", "In", "In", "In", "Ag", "Ag", "Ag", "Ag", "In", "Ag", "Ag", "Ag", "In", "Ag", "Ag", "Ag", "In"], "cartesian_positions_angstrom": [[1.566, 4.403, -15.115], [-1.583, 4.469, -15.024], [-0.002, 1.796, -15.004], [3.128, 1.795, -14.998], [1.566, 2.752, -12.737], [4.717, 2.699, -12.689], [3.129, 0.022, -12.677], [0.012, 0.022, -12.678], [4.717, 2.721, -10.505], [1.572, 2.723, -10.499], [-0.002, 5.447, -10.496], [3.145, 5.447, -10.496], [3.129, 1.824, -9.858], [1.572, 4.522, -9.86], [0.015, 1.824, -9.858], [-1.574, 4.536, -9.847], [-1.573, 4.538, -7.896], [3.148, 1.814, -7.894], [-0.002, 1.814, -7.895], [1.573, 4.542, -7.895], [1.572, 2.724, -7.321], [0.002, 5.448, -7.318], [6.288, 0.0, -7.318], [4.718, 2.72, -7.316], [-0.001, -0.0, -5.427], [-1.574, 2.724, -5.426], [3.144, -0.0, -5.427], [1.571, 2.724, -5.429], [1.572, 4.54, -4.761], [3.144, 1.816, -4.761], [-1.574, 4.54, -4.76], [-0.0, 1.816, -4.761], [1.573, 4.54, -2.798], [3.145, 1.816, -2.798], [-1.573, 4.54, -2.798], [0.0, 1.816, -2.798], [0.0, 0.0, -2.226], [-1.573, 2.724, -2.226], [3.145, 0.0, -2.226], [1.573, 2.724, -2.226], [0.0, 0.0, -0.334], [-1.573, 2.724, -0.334], [3.145, 0.0, -0.334], [1.573, 2.724, -0.334], [1.573, 4.54, 0.334], [3.145, 1.816, 0.334], [-1.573, 4.54, 0.334], [0.0, 1.816, 0.334], [1.573, 4.54, 2.3], [3.145, 1.816, 2.3], [-1.573, 4.54, 2.3], [0.0, 1.816, 2.3], [0.0, 0.0, 2.872], [-1.573, 2.724, 2.872], [3.145, 0.0, 2.872], [1.573, 2.724, 2.872], [-0.002, 0.001, 4.77], [-1.574, 2.724, 4.77], [3.145, 0.002, 4.77], [1.572, 2.725, 4.773], [1.571, 4.543, 5.424], [3.146, 1.816, 5.424], [-1.574, 4.541, 5.42], [-0.002, 1.817, 5.423], [-1.573, 4.541, 7.39], [-0.001, 1.815, 7.4], [1.573, 4.543, 7.403], [3.148, 1.815, 7.404], [1.572, 2.725, 7.944], [-0.008, 5.444, 7.958], [0.007, -0.002, 7.958], [-1.571, 2.733, 7.958], [1.572, 2.726, 9.851], [-1.572, 2.74, 9.865], [-3.133, 5.442, 9.866], [-0.015, 5.442, 9.87], [3.147, 1.818, 10.489], [1.572, 4.545, 10.491], [-0.002, 1.817, 10.504], [-1.576, 4.54, 10.632], [3.228, 1.875, 13.199], [1.642, 4.533, 13.202], [0.063, 1.796, 13.207], [-1.561, 4.533, 13.251], [1.571, 2.695, 15.525], [-1.518, 2.681, 15.556], [0.01, 0.014, 15.563], [-0.037, 5.406, 15.642], [1.561, 0.911, 17.876], [0.016, 3.586, 17.868], [4.722, 0.887, 17.872], [3.156, 3.589, 17.816], [1.621, 4.496, 20.108], [3.148, 1.809, 20.173], [-1.604, 4.505, 20.103], [0.003, 1.803, 20.16]]}, "structure_relaxed_in_r2scan": {"lattice_angstrom": [[6.291, 0.0, 0.0], [-3.145, 5.448, 0.0], [-1.566, 0.971, 37.471]], "species": ["In", "Ag", "Ag", "Ag", "Ag", "In", "In", "In", "N", "N", "N", "N", "Ga", "Ga", "Ga", "Ga", "N", "N", "N", "N", "Al", "Al", "Al", "Al", "N", "N", "N", "N", "Ga", "Ga", "Ga", "Ga", "N", "N", "N", "N", "Al", "Al", "Al", "Al", "N", "N", "N", "N", "Ga", "Ga", "Ga", "Ga", "N", "N", "N", "N", "Al", "Al", "Al", "Al", "N", "N", "N", "N", "Ga", "Ga", "Ga", "Ga", "N", "N", "N", "N", "Al", "Al", "Al", "Al", "N", "N", "N", "N", "Ga", "Ga", "Ga", "Ga", "In", "In", "In", "Ag", "Ag", "Ag", "Ag", "In", "Ag", "Ag", "Ag", "In", "Ag", "Ag", "Ag", "In"], "cartesian_positions_angstrom": [[1.59, 4.373, -15.158], [-1.545, 4.465, -15.006], [0.004, 1.788, -14.995], [3.137, 1.776, -14.994], [1.564, 2.78, -12.735], [4.704, 2.701, -12.682], [3.138, 0.033, -12.66], [0.007, 0.023, -12.663], [4.717, 2.723, -10.501], [1.571, 2.724, -10.492], [-0.002, 5.448, -10.486], [3.147, 5.449, -10.489], [3.129, 1.827, -9.858], [1.572, 4.522, -9.858], [0.014, 1.827, -9.858], [-1.573, 4.536, -9.845], [-1.574, 4.539, -7.889], [3.146, 1.816, -7.889], [-0.003, 1.816, -7.889], [1.572, 4.543, -7.889], [1.572, 2.725, -7.319], [0.002, 5.45, -7.316], [6.288, 0.002, -7.316], [4.717, 2.721, -7.314], [-0.0, 0.0, -5.423], [-1.573, 2.724, -5.422], [3.145, 0.0, -5.423], [1.572, 2.724, -5.424], [1.572, 4.54, -4.761], [3.144, 1.816, -4.76], [-1.573, 4.54, -4.76], [0.0, 1.816, -4.76], [1.573, 4.54, -2.798], [3.145, 1.816, -2.798], [-1.573, 4.54, -2.798], [0.0, 1.816, -2.798], [0.0, 0.0, -2.226], [-1.573, 2.724, -2.226], [3.145, 0.0, -2.226], [1.573, 2.724, -2.226], [0.0, 0.0, -0.334], [-1.573, 2.724, -0.334], [3.145, 0.0, -0.334], [1.573, 2.724, -0.334], [1.573, 4.54, 0.334], [3.145, 1.816, 0.334], [-1.573, 4.54, 0.334], [0.0, 1.816, 0.334], [1.573, 4.54, 2.3], [3.145, 1.816, 2.3], [-1.573, 4.54, 2.3], [0.0, 1.816, 2.3], [0.0, 0.0, 2.872], [-1.573, 2.724, 2.872], [3.145, 0.0, 2.872], [1.573, 2.724, 2.872], [0.001, -0.001, 4.767], [-1.571, 2.723, 4.767], [3.148, -0.0, 4.767], [1.575, 2.724, 4.769], [1.575, 4.54, 5.425], [3.148, 1.815, 5.425], [-1.571, 4.54, 5.422], [0.001, 1.815, 5.424], [-1.568, 4.539, 7.385], [0.003, 1.813, 7.39], [1.578, 4.54, 7.392], [3.152, 1.813, 7.392], [1.576, 2.721, 7.948], [0.0, 5.443, 7.96], [0.01, -0.003, 7.962], [-1.567, 2.727, 7.96], [1.578, 2.72, 9.842], [-1.565, 2.731, 9.859], [-3.129, 5.443, 9.864], [-0.001, 5.439, 9.862], [3.152, 1.813, 10.509], [1.581, 4.535, 10.508], [0.006, 1.816, 10.53], [-1.566, 4.536, 10.608], [3.185, 1.865, 13.185], [1.631, 4.558, 13.207], [0.02, 1.834, 13.212], [-1.558, 4.546, 13.271], [1.554, 2.699, 15.522], [-1.547, 2.674, 15.572], [-0.02, 0.051, 15.589], [-0.057, 5.413, 15.675], [1.561, 0.933, 17.912], [0.018, 3.566, 17.886], [4.695, 0.893, 17.922], [3.141, 3.584, 17.822], [1.661, 4.479, 20.142], [3.152, 1.822, 20.221], [-1.623, 4.492, 20.104], [0.006, 1.808, 20.188]]}}, {"contact_face": "(111)", "contact_strains_percent": [6.3, 6.3], "area_angstrom2": 34.3, "formula": "Ag15Al16Ga20In9N36", "electron_barrier_eV": 1.76, "hole_barrier_eV": 2.42, "interface_energy_J_per_m2": 1.17, "rough_electron_barrier_at_the_opposite_face_eV": 2.27, "k_mesh": [6, 6, 1], "largest_force_eV_per_angstrom": 0.101, "relaxation_settled": true, "thickest_mixed_layer_angstrom": 0.0, "contact_atoms": 24, "contact_atoms_over_3.6_angstrom_from_the_semiconductors": 16, "structure_from_the_learned_potential": {"lattice_angstrom": [[6.291, 0.0, 0.0], [-3.145, 5.448, 0.0], [-1.577, -0.933, 37.404]], "species": ["In", "Ag", "Ag", "Ag", "Ag", "In", "In", "In", "N", "N", "N", "N", "Ga", "Ga", "Ga", "Ga", "N", "N", "N", "N", "Al", "Al", "Al", "Al", "N", "N", "N", "N", "Ga", "Ga", "Ga", "Ga", "N", "N", "N", "N", "Al", "Al", "Al", "Al", "N", "N", "N", "N", "Ga", "Ga", "Ga", "Ga", "N", "N", "N", "N", "Al", "Al", "Al", "Al", "N", "N", "N", "N", "Ga", "Ga", "Ga", "Ga", "N", "N", "N", "N", "Al", "Al", "Al", "Al", "N", "N", "N", "N", "Ga", "Ga", "Ga", "Ga", "In", "In", "Ag", "Ag", "Ag", "Ag", "Ag", "In", "Ag", "Ag", "Ag", "In", "Ag", "Ag", "Ag", "In"], "cartesian_positions_angstrom": [[1.568, 4.536, -15.173], [-0.038, 1.828, -14.993], [-1.58, 4.504, -14.995], [3.166, 1.831, -14.997], [4.714, 2.724, -12.731], [0.02, 0.006, -12.677], [1.569, 2.696, -12.678], [3.125, 0.011, -12.677], [-0.0, -0.001, -10.495], [1.571, 2.722, -10.496], [3.143, -0.0, -10.495], [4.717, 2.723, -10.493], [3.161, 1.825, -9.855], [-0.017, 1.825, -9.854], [-1.573, 4.52, -9.854], [1.572, 4.539, -9.848], [1.573, 4.539, -7.896], [3.143, 1.814, -7.892], [0.002, 1.814, -7.892], [-1.573, 4.541, -7.892], [4.718, 2.723, -7.32], [3.148, 5.448, -7.317], [1.573, 2.72, -7.317], [3.143, 0.0, -7.317], [-0.002, -0.0, -5.426], [-1.574, 2.724, -5.426], [3.145, -0.0, -5.426], [1.572, 2.724, -5.426], [1.572, 4.54, -4.758], [3.145, 1.816, -4.759], [-1.574, 4.54, -4.759], [-0.001, 1.816, -4.759], [1.573, 4.54, -2.798], [3.145, 1.816, -2.798], [-1.573, 4.54, -2.798], [0.0, 1.816, -2.798], [0.0, 0.0, -2.226], [-1.573, 2.724, -2.226], [3.145, 0.0, -2.226], [1.573, 2.724, -2.226], [0.0, 0.0, -0.334], [-1.573, 2.724, -0.334], [3.145, 0.0, -0.334], [1.573, 2.724, -0.334], [1.573, 4.54, 0.334], [3.145, 1.816, 0.334], [-1.573, 4.54, 0.334], [0.0, 1.816, 0.334], [1.573, 4.54, 2.3], [3.145, 1.816, 2.3], [-1.573, 4.54, 2.3], [0.0, 1.816, 2.3], [0.0, 0.0, 2.872], [-1.573, 2.724, 2.872], [3.145, 0.0, 2.872], [1.573, 2.724, 2.872], [-0.002, 0.001, 4.771], [-1.574, 2.724, 4.771], [3.145, 0.001, 4.773], [1.572, 2.725, 4.773], [1.573, 4.542, 5.427], [3.146, 1.818, 5.427], [-1.574, 4.541, 5.423], [-0.001, 1.817, 5.423], [-0.001, 1.817, 7.394], [-1.573, 4.539, 7.394], [3.147, 1.818, 7.405], [1.574, 4.542, 7.406], [3.14, -0.002, 7.952], [1.568, 2.722, 7.952], [0.007, 0.005, 7.959], [-1.567, 2.728, 7.963], [3.134, -0.005, 9.862], [1.561, 2.72, 9.862], [0.013, 0.009, 9.866], [-1.564, 2.731, 9.872], [1.574, 4.544, 10.476], [3.145, 1.819, 10.495], [-1.573, 4.54, 10.587], [-0.002, 1.818, 10.587], [1.805, 4.647, 13.156], [3.168, 1.8, 13.179], [-1.523, 4.545, 13.208], [0.042, 1.834, 13.206], [3.143, 3.56, 15.51], [4.682, 0.902, 15.511], [1.609, 0.906, 15.521], [-0.017, 3.601, 15.548], [-0.004, 5.407, 17.834], [-1.583, 2.694, 17.832], [1.557, 2.703, 17.836], [-3.152, 5.419, 17.757], [-0.016, 1.718, 20.095], [1.626, 4.548, 20.099], [-1.643, 4.543, 20.096], [3.134, 1.786, 20.097]]}, "structure_relaxed_in_r2scan": {"lattice_angstrom": [[6.291, 0.0, 0.0], [-3.145, 5.448, 0.0], [-1.582, -0.937, 37.414]], "species": ["In", "Ag", "Ag", "Ag", "Ag", "In", "In", "In", "N", "N", "N", "N", "Ga", "Ga", "Ga", "Ga", "N", "N", "N", "N", "Al", "Al", "Al", "Al", "N", "N", "N", "N", "Ga", "Ga", "Ga", "Ga", "N", "N", "N", "N", "Al", "Al", "Al", "Al", "N", "N", "N", "N", "Ga", "Ga", "Ga", "Ga", "N", "N", "N", "N", "Al", "Al", "Al", "Al", "N", "N", "N", "N", "Ga", "Ga", "Ga", "Ga", "N", "N", "N", "N", "Al", "Al", "Al", "Al", "N", "N", "N", "N", "Ga", "Ga", "Ga", "Ga", "In", "In", "Ag", "Ag", "Ag", "Ag", "Ag", "In", "Ag", "Ag", "Ag", "In", "Ag", "Ag", "Ag", "In"], "cartesian_positions_angstrom": [[1.586, 4.545, -15.25], [-0.014, 1.835, -14.993], [-1.572, 4.508, -15.0], [3.155, 1.831, -15.0], [4.719, 2.721, -12.733], [0.012, 0.003, -12.671], [1.574, 2.715, -12.671], [3.14, 0.006, -12.664], [0.001, 0.0, -10.491], [1.572, 2.721, -10.494], [3.145, -0.0, -10.49], [4.718, 2.724, -10.484], [3.162, 1.826, -9.856], [-0.017, 1.825, -9.856], [-1.574, 4.52, -9.856], [1.574, 4.539, -9.847], [1.573, 4.539, -7.889], [3.143, 1.815, -7.887], [0.002, 1.814, -7.887], [-1.573, 4.543, -7.887], [4.718, 2.724, -7.32], [3.148, 5.449, -7.315], [1.572, 2.721, -7.314], [3.143, 0.001, -7.315], [-0.0, -0.0, -5.422], [-1.573, 2.724, -5.424], [3.146, -0.0, -5.422], [1.573, 2.724, -5.421], [1.573, 4.54, -4.76], [3.146, 1.816, -4.761], [-1.573, 4.539, -4.761], [-0.001, 1.816, -4.761], [1.573, 4.54, -2.798], [3.145, 1.816, -2.798], [-1.573, 4.54, -2.798], [0.0, 1.816, -2.798], [0.0, 0.0, -2.226], [-1.573, 2.724, -2.226], [3.145, 0.0, -2.226], [1.573, 2.724, -2.226], [0.0, 0.0, -0.334], [-1.573, 2.724, -0.334], [3.145, 0.0, -0.334], [1.573, 2.724, -0.334], [1.573, 4.54, 0.334], [3.145, 1.816, 0.334], [-1.573, 4.54, 0.334], [0.0, 1.816, 0.334], [1.573, 4.54, 2.3], [3.145, 1.816, 2.3], [-1.573, 4.54, 2.3], [0.0, 1.816, 2.3], [0.0, 0.0, 2.872], [-1.573, 2.724, 2.872], [3.145, 0.0, 2.872], [1.573, 2.724, 2.872], [-0.002, -0.001, 4.768], [-1.574, 2.723, 4.767], [3.144, -0.0, 4.769], [1.572, 2.724, 4.769], [1.572, 4.54, 5.426], [3.144, 1.816, 5.426], [-1.575, 4.539, 5.423], [-0.002, 1.815, 5.424], [-0.004, 1.814, 7.39], [-1.577, 4.537, 7.389], [3.143, 1.815, 7.394], [1.57, 4.539, 7.395], [3.138, -0.003, 7.958], [1.567, 2.721, 7.956], [0.001, 0.0, 7.96], [-1.574, 2.724, 7.963], [3.135, -0.006, 9.856], [1.565, 2.719, 9.855], [0.006, 0.002, 9.861], [-1.57, 2.725, 9.867], [1.567, 4.538, 10.509], [3.143, 1.813, 10.524], [-1.574, 4.538, 10.582], [-0.0, 1.814, 10.559], [1.809, 4.661, 13.164], [3.166, 1.814, 13.171], [-1.504, 4.537, 13.229], [0.048, 1.862, 13.224], [3.138, 3.557, 15.508], [4.664, 0.913, 15.508], [1.644, 0.922, 15.542], [-0.026, 3.606, 15.585], [0.014, 5.402, 17.873], [-1.598, 2.678, 17.85], [1.563, 2.719, 17.863], [-3.148, 5.428, 17.705], [-0.007, 1.688, 20.068], [1.672, 4.572, 20.096], [-1.673, 4.551, 20.082], [3.126, 1.773, 20.122]]}}], "notes_on_the_results": {"notes": ["the search could add or remove atoms at the chemical potentials given, as if from a reservoir, and the interface energy includes what that gained; had the two crystals been their only source, with pure elements left over or the alloy's proportions shifted, the same cells would give 1.21 J/m², or less if those elements reacted in turn"]}, "run_times": ["structure search with the learned potential PET-MAD, 2 runs (96 atoms): 418 to 457 s each on 16 vCPUs (AMD EPYC).", "r²SCAN relaxation in our DFT code, 2 runs (96 atoms): 228 to 229 s each on 16 vCPUs (Intel Xeon).", "r²SCAN single point in our DFT code (96 atoms): 820 s on 16 vCPUs (Intel Xeon).", "r²SCAN single point in our DFT code (96 atoms): 154 s on 16 vCPUs (Intel Xeon)."]}